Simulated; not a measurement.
{"formula": "NaLi2MnH6", "space_group": "R3", "property": "Bader charges", "method": {"name": "r²SCAN, with Bader's analysis of the density", "program": "our DFT code", "known_error": "In our tests on over 100 crystals, our DFT code's and VASP's mean charges of an element differed by 0.01 e in the median, and by about 0.3 e at most, in perchlorates, where our DFT code's match a calculation with all the electrons."}, "notes": ["Sites are numbered by element in the order of the structure's list, and are given only where an element's atoms differ by 0.05 e or more.", "A Bader charge is not an oxidation state: in a salt it's usually smaller, and in an alloy it also counts how the atoms share the space.", "Our own script averages the atoms' charges, and gives any maximum of the density on a bond between two like atoms of a non-metal or metalloid to those atoms.", "The remaining notes are on the crystal's structure and ground state.", "r²SCAN can choose the wrong magnetic order, or give one to a crystal that really has none."], "caution": "The crystal's structure or ground state is in some doubt; see the notes after the results.", "structure": {"cell": {"a": 4.88, "c": 13.113}, "sites": [["Na", "3a", 0, 0, 0], ["Li", "3a", 0, 0, 0.2244], ["Li", "3a", 0, 0, 0.7559], ["Mn", "3a", 0, 0, 0.5462], ["H", "9b", 0.0421, 0.3724, 0.1477], ["H", "9b", 0.1195, 0.7313, 0.2932]], "relaxed_in": "r²SCAN", "starting_structure": "a calculated one from the Alexandria database"}, "values": {"mean_charges_e": {"Na": 0.85, "Li": 0.88, "Mn": 0.94, "H": -0.59}, "charges_of_unlike_sites_e": {"H1": -0.62, "H2": -0.56}, "mean_basin_volumes_Å3": {"Na": 9.2, "Li": 3.5, "Mn": 11.8, "H": 10.3}}, "ground_state": {"method": "r²SCAN", "program": "our DFT code", "energy_above_hull_meV_per_atom": 44, "magnetic_order": "ferromagnetic", "kind_of_order_is_decided_in_this_method": false}, "notes_on_the_results": {"notes": ["The remaining notes are on the crystal's structure and ground state.", "A distortion to a lower symmetry strains the crystal by up to 1.6% and shifts atoms by up to 0.07 Å, which is averaged out in the structure that is given.", "Without a U, the gap in r²SCAN of a compound with moments on an open d shell can be several times too narrow."]}, "run_times": {"this_property": ["Our DFT code, r²SCAN single point with Bader charges (20 atoms, 224 k-points, spin-polarised): 24 s on 16 vCPUs (AMD EPYC)."]}}